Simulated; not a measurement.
{"material": "amorphous Be₀.₇Si₀.₃O₁.₃ on GaN", "family": "amorphous insulators on GaN and silicon carbide", "design": {"channel": "GaN", "host": "Be", "guest": "Si", "share": 0.3, "nitrogen": 0}, "what": "one periodic stack of amorphous Be₀.₇Si₀.₃O₁.₃ and GaN(0001), with two interfaces", "formula": "Be42Ga120H18N120O87Si18", "method": "Quenched from the melt with the learned potential PET-MAD, and partly relaxed in r²SCAN with the channel's inner planes held. The barriers use this stack's line-up, HSE06 edges for the channel, and dielectric-dependent PBE0 edges for the vibrating glass. The channel is two mirrored halves, whose backs are capped with hydrogen and face each other across a gap.", "check_against_measurements": {"summary": "Barriers for holes were compared with 18 photoemission values from three groups, mostly of simple oxides on GaN. A change of insulator within one group's values was 0.63 eV off, against 1.03 eV for predicting no change, but among the metal oxides alone it was hardly better than predicting no change. Barriers for electrons failed the same check (1.6 eV off, no better than no change), and oxynitrides, the interface's own dipole and the other properties are unchecked.", "properties": {"barrier for holes": {"bar": "missed, with an error in a change of 0.63 eV, where 0.5 was allowed and predicting no change gives 1.03", "least_change_taken_as_resolved": "0.65 eV"}}, "failed": {"barrier for electrons": "an error in a change of 1.63 eV, against a bar of 0.50 and 1.60 for predicting no change"}}, "known_limit": "Against 12 measured cases on GaN and SiC, ten of this method's conduction edges were within about 0.8 eV, as often high as low. MgO's was about 3 eV too low, and that of an oxide of Al and Ti 1.5 eV too high. So a change in the barrier for electrons between insulators was no better than predicting none.", "caveats": ["By our own rule, a cell is partly crystallised if its cations' strongest Bragg peak is over half a perfect crystal's. Glassy ones have 0.15 to 0.4 of it, and some lie between.", "The hybrid's gaps of these glasses can miss those of real films by about 2 eV either way. Silica's is 9.9 eV against a measured 8.9 (Afanas'ev and Stesmans, 2000), and MgO's barriers on GaN are 2.3 eV for holes and 0.1 for electrons, against a measured 1.2 and 2.8 (Supardan and colleagues, 2019)."], "quench_ps": 14.1, "partly_crystallised": false, "strongest_bragg_peak_of_the_cations": 0.151, "barriers_ev": {"electrons": 3.287, "holes": 2.116}, "r2scan_gap_at_one_k_point_ev": 2.213, "largest_force_left_ev_angstrom": 0.059, "structure_from_learned_potential": {"lattice_angstrom": [[9.567, 5.524, 0.0], [-9.567, 5.524, 0.0], [0.0, 0.0, 45.647]], "sites_fractional": [["Ga", 0.9954, 0.5003, 0.6147], ["Ga", 0.1717, 0.8332, 0.6141], ["Ga", 0.0053, 0.0073, 0.613], ["Ga", 0.1773, 0.343, 0.6154], ["Ga", 0.3337, 0.6654, 0.6142], ["Ga", 0.3316, 0.1706, 0.6145], ["Ga", 0.5057, 0.5108, 0.617], ["Ga", 0.6767, 0.8379, 0.6136], ["Ga", 0.5026, 0.0032, 0.6078], ["Ga", 0.664, 0.3369, 0.6146], ["Ga", 0.8335, 0.6706, 0.6122], ["Ga", 0.8374, 0.1662, 0.6152], ["N", 0.1647, 0.6631, 0.6003], ["N", 0.3361, 0.0037, 0.5997], ["N", 0.1694, 0.1738, 0.5995], ["N", 0.3414, 0.5071, 0.5993], ["N", 0.5047, 0.8363, 0.6014], ["N", 0.4983, 0.3383, 0.6018], ["N", 0.6687, 0.6692, 0.5988], ["N", 0.8387, 0.004, 0.5985], ["N", 0.6699, 0.1718, 0.6011], ["N", 0.8326, 0.5015, 0.5995], ["N", 0.0057, 0.8371, 0.6014], ["N", 0.0032, 0.3369, 0.6023], ["Ga", 0.1661, 0.6654, 0.5578], ["Ga", 0.3323, 0.0007, 0.5568], ["Ga", 0.167, 0.1682, 0.5575], ["Ga", 0.3348, 0.5003, 0.5577], ["Ga", 0.5006, 0.8318, 0.5573], ["Ga", 0.4994, 0.3349, 0.5586], ["Ga", 0.6658, 0.6659, 0.5572], ["Ga", 0.8341, 0.0004, 0.5571], ["Ga", 0.6691, 0.1691, 0.5573], ["Ga", 0.8336, 0.5002, 0.5573], ["Ga", 0.0006, 0.834, 0.5578], ["Ga", 0.0012, 0.3339, 0.5587], ["N", 0.0, 0.5, 0.5437], ["N", 0.1667, 0.8333, 0.5437], ["N", 0.0, 0.0, 0.5437], ["N", 0.1667, 0.3333, 0.5437], ["N", 0.3333, 0.6667, 0.5437], ["N", 0.3333, 0.1667, 0.5437], ["N", 0.5, 0.5, 0.5437], ["N", 0.6667, 0.8333, 0.5437], ["N", 0.5, 0.0, 0.5437], ["N", 0.6667, 0.3333, 0.5437], ["N", 0.8333, 0.6667, 0.5437], ["N", 0.8333, 0.1667, 0.5437], ["Ga", 0.0, 0.5, 0.5009], ["Ga", 0.1667, 0.8333, 0.5009], ["Ga", 0.0, 0.0, 0.5009], ["Ga", 0.1667, 0.3333, 0.5009], ["Ga", 0.3333, 0.6667, 0.5009], ["Ga", 0.3333, 0.1667, 0.5009], ["Ga", 0.5, 0.5, 0.5009], ["Ga", 0.6667, 0.8333, 0.5009], ["Ga", 0.5, 0.0, 0.5009], ["Ga", 0.6667, 0.3333, 0.5009], ["Ga", 0.8333, 0.6667, 0.5009], ["Ga", 0.8333, 0.1667, 0.5009], ["N", 0.1667, 0.6667, 0.4868], ["N", 0.3333, 1.0, 0.4868], ["N", 0.1667, 0.1667, 0.4868], ["N", 0.3333, 0.5, 0.4868], ["N", 0.5, 0.8333, 0.4868], ["N", 0.5, 0.3333, 0.4868], ["N", 0.6667, 0.6667, 0.4868], ["N", 0.8333, 1.0, 0.4868], ["N", 0.6667, 0.1667, 0.4868], ["N", 0.8333, 0.5, 0.4868], ["N", 0.0, 0.8333, 0.4868], ["N", 1.0, 0.3333, 0.4868], ["Ga", 0.1667, 0.6667, 0.444], ["Ga", 0.3333, 1.0, 0.444], ["Ga", 0.1667, 0.1667, 0.444], ["Ga", 0.3333, 0.5, 0.444], ["Ga", 0.5, 0.8333, 0.444], ["Ga", 0.5, 0.3333, 0.444], ["Ga", 0.6667, 0.6667, 0.444], ["Ga", 0.8333, 1.0, 0.444], ["Ga", 0.6667, 0.1667, 0.444], ["Ga", 0.8333, 0.5, 0.444], ["Ga", 0.0, 0.8333, 0.444], ["Ga", 1.0, 0.3333, 0.444], ["N", 0.0, 0.5, 0.4299], ["N", 0.1667, 0.8333, 0.4299], ["N", 0.0, 0.0, 0.4299], ["N", 0.1667, 0.3333, 0.4299], ["N", 0.3333, 0.6667, 0.4299], ["N", 0.3333, 0.1667, 0.4299], ["N", 0.5, 0.5, 0.4299], ["N", 0.6667, 0.8333, 0.4299], ["N", 0.5, 0.0, 0.4299], ["N", 0.6667, 0.3333, 0.4299], ["N", 0.8333, 0.6667, 0.4299], ["N", 0.8333, 0.1667, 0.4299], ["Ga", 0.0, 0.5, 0.3871], ["Ga", 0.1667, 0.8333, 0.3871], ["Ga", 0.0, 0.0, 0.3871], ["Ga", 0.1667, 0.3333, 0.3871], ["Ga", 0.3333, 0.6667, 0.3871], ["Ga", 0.3333, 0.1667, 0.3871], ["Ga", 0.5, 0.5, 0.3871], ["Ga", 0.6667, 0.8333, 0.3871], ["Ga", 0.5, 0.0, 0.3871], ["Ga", 0.6667, 0.3333, 0.3871], ["Ga", 0.8333, 0.6667, 0.3871], ["Ga", 0.8333, 0.1667, 0.3871], ["N", 0.1667, 0.6667, 0.3731], ["N", 0.3333, 1.0, 0.3731], ["N", 0.1667, 0.1667, 0.3731], ["N", 0.3333, 0.5, 0.3731], ["N", 0.5, 0.8333, 0.3731], ["N", 0.5, 0.3333, 0.3731], ["N", 0.6667, 0.6667, 0.3731], ["N", 0.8333, 1.0, 0.3731], ["N", 0.6667, 0.1667, 0.3731], ["N", 0.8333, 0.5, 0.3731], ["N", 0.0, 0.8333, 0.3731], ["N", 1.0, 0.3333, 0.3731], ["H", 0.3333, 1.0, 0.3507], ["H", 0.1667, 0.1667, 0.3507], ["H", 0.3333, 0.5, 0.3507], ["H", 0.5, 0.8333, 0.3507], ["H", 0.6667, 0.6667, 0.3507], ["H", 0.6667, 0.1667, 0.3507], ["H", 0.8333, 0.5, 0.3507], ["H", 0.0, 0.8333, 0.3507], ["H", 1.0, 0.3333, 0.3507], ["Ga", 0.0041, 0.503, 0.9997], ["Ga", 0.1632, 0.83, 0.0023], ["Ga", 0.0041, 0.0008, 0.9991], ["Ga", 0.1623, 0.3327, 0.0008], ["Ga", 0.3376, 0.6631, 0.0014], ["Ga", 0.3326, 0.1613, 0.9999], ["Ga", 0.4976, 0.4971, 0.0017], ["Ga", 0.6681, 0.8283, 0.9976], ["Ga", 0.4938, 0.99, 0.0001], ["Ga", 0.6641, 0.3368, 0.0006], ["Ga", 0.8376, 0.6729, 0.0031], ["Ga", 0.8294, 0.1772, 0.9971], ["N", 0.1709, 0.6653, 0.0147], ["N", 0.3321, 0.997, 0.0145], ["N", 0.1706, 0.1695, 0.0139], ["N", 0.3311, 0.4961, 0.0151], ["N", 0.5051, 0.8319, 0.014], ["N", 0.4948, 0.3289, 0.0147], ["N", 0.6646, 0.6639, 0.0151], ["N", 0.8338, 0.005, 0.0104], ["N", 0.6585, 0.1634, 0.0128], ["N", 0.8363, 0.5019, 0.0136], ["N", 0.0044, 0.8396, 0.0167], ["N", 0.9956, 0.3338, 0.0147], ["Ga", 0.1671, 0.6659, 0.0572], ["Ga", 0.3335, 0.0, 0.0571], ["Ga", 0.1675, 0.1671, 0.0566], ["Ga", 0.3328, 0.4992, 0.0573], ["Ga", 0.5014, 0.8334, 0.0567], ["Ga", 0.4989, 0.3324, 0.0571], ["Ga", 0.6661, 0.6669, 0.0572], ["Ga", 0.8335, 0.0011, 0.055], ["Ga", 0.666, 0.1659, 0.0561], ["Ga", 0.8343, 0.5001, 0.0568], ["Ga", 0.0011, 0.8351, 0.0581], ["Ga", 0.999, 0.3332, 0.0568], ["N", 0.0, 0.5, 0.0709], ["N", 0.1667, 0.8333, 0.0709], ["N", 0.0, 0.0, 0.0709], ["N", 0.1667, 0.3333, 0.0709], ["N", 0.3333, 0.6667, 0.0709], ["N", 0.3333, 0.1667, 0.0709], ["N", 0.5, 0.5, 0.0709], ["N", 0.6667, 0.8333, 0.0709], ["N", 0.5, 0.0, 0.0709], ["N", 0.6667, 0.3333, 0.0709], ["N", 0.8333, 0.6667, 0.0709], ["N", 0.8333, 0.1667, 0.0709], ["Ga", 0.0, 0.5, 0.1138], ["Ga", 0.1667, 0.8333, 0.1138], ["Ga", 0.0, 0.0, 0.1138], ["Ga", 0.1667, 0.3333, 0.1138], ["Ga", 0.3333, 0.6667, 0.1138], ["Ga", 0.3333, 0.1667, 0.1138], ["Ga", 0.5, 0.5, 0.1138], ["Ga", 0.6667, 0.8333, 0.1138], ["Ga", 0.5, 0.0, 0.1138], ["Ga", 0.6667, 0.3333, 0.1138], ["Ga", 0.8333, 0.6667, 0.1138], ["Ga", 0.8333, 0.1667, 0.1138], ["N", 0.1667, 0.6667, 0.1278], ["N", 0.3333, 1.0, 0.1278], ["N", 0.1667, 0.1667, 0.1278], ["N", 0.3333, 0.5, 0.1278], ["N", 0.5, 0.8333, 0.1278], ["N", 0.5, 0.3333, 0.1278], ["N", 0.6667, 0.6667, 0.1278], ["N", 0.8333, 1.0, 0.1278], ["N", 0.6667, 0.1667, 0.1278], ["N", 0.8333, 0.5, 0.1278], ["N", 0.0, 0.8333, 0.1278], ["N", 1.0, 0.3333, 0.1278], ["Ga", 0.1667, 0.6667, 0.1707], ["Ga", 0.3333, 1.0, 0.1707], ["Ga", 0.1667, 0.1667, 0.1707], ["Ga", 0.3333, 0.5, 0.1707], ["Ga", 0.5, 0.8333, 0.1707], ["Ga", 0.5, 0.3333, 0.1707], ["Ga", 0.6667, 0.6667, 0.1707], ["Ga", 0.8333, 1.0, 0.1707], ["Ga", 0.6667, 0.1667, 0.1707], ["Ga", 0.8333, 0.5, 0.1707], ["Ga", 0.0, 0.8333, 0.1707], ["Ga", 1.0, 0.3333, 0.1707], ["N", 0.0, 0.5, 0.1847], ["N", 0.1667, 0.8333, 0.1847], ["N", 0.0, 0.0, 0.1847], ["N", 0.1667, 0.3333, 0.1847], ["N", 0.3333, 0.6667, 0.1847], ["N", 0.3333, 0.1667, 0.1847], ["N", 0.5, 0.5, 0.1847], ["N", 0.6667, 0.8333, 0.1847], ["N", 0.5, 0.0, 0.1847], ["N", 0.6667, 0.3333, 0.1847], ["N", 0.8333, 0.6667, 0.1847], ["N", 0.8333, 0.1667, 0.1847], ["Ga", 0.0, 0.5, 0.2276], ["Ga", 0.1667, 0.8333, 0.2276], ["Ga", 0.0, 0.0, 0.2276], ["Ga", 0.1667, 0.3333, 0.2276], ["Ga", 0.3333, 0.6667, 0.2276], ["Ga", 0.3333, 0.1667, 0.2276], ["Ga", 0.5, 0.5, 0.2276], ["Ga", 0.6667, 0.8333, 0.2276], ["Ga", 0.5, 0.0, 0.2276], ["Ga", 0.6667, 0.3333, 0.2276], ["Ga", 0.8333, 0.6667, 0.2276], ["Ga", 0.8333, 0.1667, 0.2276], ["N", 0.1667, 0.6667, 0.2416], ["N", 0.3333, 1.0, 0.2416], ["N", 0.1667, 0.1667, 0.2416], ["N", 0.3333, 0.5, 0.2416], ["N", 0.5, 0.8333, 0.2416], ["N", 0.5, 0.3333, 0.2416], ["N", 0.6667, 0.6667, 0.2416], ["N", 0.8333, 1.0, 0.2416], ["N", 0.6667, 0.1667, 0.2416], ["N", 0.8333, 0.5, 0.2416], ["N", 0.0, 0.8333, 0.2416], ["N", 1.0, 0.3333, 0.2416], ["H", 0.3333, 1.0, 0.264], ["H", 0.1667, 0.1667, 0.264], ["H", 0.3333, 0.5, 0.264], ["H", 0.5, 0.8333, 0.264], ["H", 0.6667, 0.6667, 0.264], ["H", 0.6667, 0.1667, 0.264], ["H", 0.8333, 0.5, 0.264], ["H", 0.0, 0.8333, 0.264], ["H", 1.0, 0.3333, 0.264], ["Si", 0.5751, 0.7722, 0.8164], ["Be", 0.5753, 0.4372, 0.944], ["O", 0.2942, 0.1264, 0.6529], ["Be", 0.1679, 0.3326, 0.6844], ["O", 0.7546, 0.7395, 0.7037], ["O", 0.0604, 0.5537, 0.7057], ["O", 0.0566, 0.0418, 0.9608], ["O", 0.2342, 0.6249, 0.8102], ["Si", 0.8316, 0.8964, 0.72], ["O", 0.7452, 0.8865, 0.7496], ["Si", 0.0986, 0.6777, 0.9403], ["Be", 0.3736, 0.795, 0.9469], ["Be", 0.8589, 0.1763, 0.6856], ["O", 0.0328, 0.525, 0.9575], ["O", 0.8072, 0.5324, 0.702], ["O", 0.0979, 0.1285, 0.8353], ["O", 0.2133, 0.8802, 0.8239], ["O", 0.7375, 0.184, 0.7013], ["O", 0.9647, 0.8724, 0.8625], ["O", 0.4619, 0.0358, 0.8466], ["Be", 0.9899, 0.3538, 0.9486], ["Be", 0.2423, 0.2625, 0.7579], ["Be", 0.5984, 0.2884, 0.9005], ["Be", 0.0838, 0.2558, 0.8004], ["O", 0.8347, 0.9881, 0.8328], ["O", 0.639, 0.353, 0.9615], ["O", 0.7645, 0.3965, 0.9134], ["O", 0.1382, 0.97, 0.9114], ["Be", 0.1621, 0.7874, 0.7514], ["Be", 0.9677, 0.6148, 0.7137], ["O", 0.307, 0.7631, 0.8608], ["Si", 0.7994, 0.4979, 0.6664], ["Be", 0.6087, 0.0495, 0.9066], ["O", 0.2143, 0.8192, 0.6517], ["Si", 0.3529, 0.0363, 0.8228], ["O", 0.9688, 0.299, 0.8024], ["Be", 0.6108, 0.1733, 0.8481], ["Be", 0.0679, 0.8091, 0.8029], ["Be", 0.7017, 0.5842, 0.7146], ["Si", 0.7756, 0.7546, 0.9425], ["O", 0.9816, 0.6574, 0.9164], ["O", 0.8067, 0.5819, 0.8737], ["Si", 0.4219, 0.5292, 0.7279], ["Si", 0.9231, 0.2003, 0.8905], ["O", 0.6694, 0.7964, 0.9577], ["O", 0.4594, 0.6055, 0.8202], ["O", 0.8674, 0.4363, 0.8368], ["Be", 0.2493, 0.9099, 0.6796], ["Si", 0.2577, 0.2542, 0.8382], ["Be", 0.2416, 0.7429, 0.8311], ["Si", 0.8179, 0.561, 0.9092], ["Si", 0.922, 0.3591, 0.7739], ["Be", 0.8549, 0.7787, 0.8047], ["O", 0.5698, 0.1565, 0.9228], ["O", 0.4502, 0.9489, 0.9596], ["O", 0.1798, 0.2088, 0.6972], ["O", 0.5302, 0.5746, 0.6559], ["Be", 0.4635, 0.8969, 0.8603], ["O", 0.5629, 0.4574, 0.7874], ["O", 0.2378, 0.3639, 0.8167], ["Be", 0.3689, 0.536, 0.6658], ["Be", 0.1689, 0.6294, 0.7797], ["O", 0.8451, 0.0117, 0.6973], ["O", 0.4278, 0.0663, 0.7911], ["O", 0.3408, 0.1762, 0.8279], ["O", 0.3459, 0.8639, 0.6944], ["O", 0.704, 0.5863, 0.9283], ["O", 0.1012, 0.1725, 0.7737], ["O", 0.0171, 0.0334, 0.6536], ["O", 0.8033, 0.6387, 0.6528], ["O", 0.3616, 0.2241, 0.7566], ["Be", 0.8469, 0.9921, 0.6631], ["O", 0.6671, 0.3595, 0.6544], ["Be", 0.3973, 0.5513, 0.9469], ["O", 0.2484, 0.7307, 0.9225], ["O", 0.1479, 0.8026, 0.963], ["O", 0.3228, 0.4984, 0.6998], ["O", 0.2225, 0.2278, 0.9232], ["O", 0.8086, 0.2186, 0.7558], ["Be", 0.7174, 0.2913, 0.9422], ["O", 0.8185, 0.1133, 0.6526], ["O", 0.7385, 0.8413, 0.6509], ["O", 0.0189, 0.306, 0.9168], ["Be", 0.4826, 0.3946, 0.7601], ["O", 0.9858, 0.9519, 0.7353], ["O", 0.3283, 0.111, 0.9566], ["O", 0.9674, 0.2824, 0.8604], ["O", 0.6972, 0.7295, 0.8098], ["O", 0.1516, 0.9602, 0.6917], ["O", 0.726, 0.1607, 0.8335], ["Si", 0.1795, 0.0719, 0.9386], ["O", 0.0407, 0.753, 0.7285], ["Be", 0.1476, 0.5671, 0.7326], ["O", 0.2423, 0.3854, 0.6525], ["O", 0.4976, 0.3516, 0.9125], ["Si", 0.5829, 0.8408, 0.7525], ["Be", 0.3287, 0.7914, 0.8936], ["Be", 0.302, 0.7615, 0.6686], ["Be", 0.876, 0.5255, 0.8105], ["Be", 0.8839, 0.2973, 0.8344], ["O", 0.2595, 0.7146, 0.7446], ["O", 0.0148, 0.312, 0.6852], ["O", 0.3383, 0.6608, 0.6544], ["O", 0.0794, 0.4736, 0.76], ["O", 0.3731, 0.667, 0.9612], ["O", 0.5532, 0.495, 0.7273], ["O", 0.4838, 0.9113, 0.8956], ["O", 0.5579, 0.1865, 0.7412], ["Be", 0.989, 0.9216, 0.8991], ["Be", 0.898, 0.7147, 0.854], ["O", 0.9417, 0.4907, 0.6561], ["O", 0.8306, 0.2605, 0.9603], ["O", 0.1306, 0.3545, 0.9625], ["Si", 0.9614, 0.0146, 0.8529], ["O", 0.9076, 0.6835, 0.8207], ["Si", 0.4088, 0.1069, 0.758], ["Be", 0.009, 0.4425, 0.6825], ["Si", 0.3553, 0.3498, 0.9039], ["O", 0.5795, 0.8756, 0.8418], ["O", 0.2957, 0.9567, 0.7433], ["O", 0.5455, 0.8327, 0.7867], ["O", 0.5612, 0.9635, 0.7375], ["O", 0.1029, 0.725, 0.7815], ["Be", 0.0198, 0.0104, 0.769], ["Be", 0.7655, 0.428, 0.8593], ["Be", 0.7214, 0.0243, 0.8376], ["O", 0.8566, 0.4559, 0.7811], ["O", 0.48, 0.4853, 0.9613], ["Be", 0.36, 0.8636, 0.7277], ["O", 0.492, 0.6944, 0.736], ["Be", 0.4454, 0.0743, 0.9447], ["O", 0.3331, 0.4254, 0.7544], ["Be", 0.0746, 0.8972, 0.7203], ["Be", 0.6917, 0.6972, 0.6652], ["Si", 0.6764, 0.1459, 0.733], ["O", 0.8732, 0.7394, 0.9663], ["Be", 0.2974, 0.5293, 0.8163], ["O", 0.3201, 0.3271, 0.8694], ["Be", 0.5708, 0.5666, 0.8054], ["Si", 0.1631, 0.096, 0.6739], ["O", 0.99, 0.8951, 0.7916], ["O", 0.6257, 0.2954, 0.8666], ["Be", 0.1629, 0.3342, 0.9308], ["O", 0.7589, 0.1142, 0.8971], ["O", 0.8505, 0.8374, 0.914], ["O", 0.3296, 0.4733, 0.917], ["O", 0.9734, 0.0778, 0.886]]}, "structure_after_r2scan": {"lattice_angstrom": [[9.567, 5.524, 0.0], [-9.567, 5.524, 0.0], [0.0, 0.0, 45.647]], "sites_fractional": [["Ga", 0.9935, 0.498, 0.6149], ["Ga", 0.1709, 0.8313, 0.6141], ["Ga", 0.0033, 0.0045, 0.6134], ["Ga", 0.1748, 0.3402, 0.6154], ["Ga", 0.3321, 0.6631, 0.6144], ["Ga", 0.3292, 0.1675, 0.6148], ["Ga", 0.5035, 0.5079, 0.617], ["Ga", 0.6744, 0.8354, 0.6137], ["Ga", 0.5015, 0.0018, 0.608], ["Ga", 0.6621, 0.3342, 0.6145], ["Ga", 0.8318, 0.6679, 0.6125], ["Ga", 0.8351, 0.1631, 0.6157], ["N", 0.1634, 0.6608, 0.6004], ["N", 0.3347, 0.0019, 0.5997], ["N", 0.1672, 0.1711, 0.5997], ["N", 0.3396, 0.5045, 0.5995], ["N", 0.5027, 0.8342, 0.6014], ["N", 0.4962, 0.3355, 0.6019], ["N", 0.6672, 0.6668, 0.599], ["N", 0.837, 0.0013, 0.5987], ["N", 0.6692, 0.1701, 0.6011], ["N", 0.8313, 0.4996, 0.5996], ["N", 0.0041, 0.8347, 0.6016], ["N", 0.0009, 0.3345, 0.6025], ["Ga", 0.1658, 0.665, 0.5579], ["Ga", 0.3323, 0.0007, 0.557], ["Ga", 0.1667, 0.1679, 0.5577], ["Ga", 0.3346, 0.5001, 0.5578], ["Ga", 0.5004, 0.8317, 0.5575], ["Ga", 0.499, 0.3345, 0.5587], ["Ga", 0.6657, 0.6657, 0.5573], ["Ga", 0.834, 0.0003, 0.5572], ["Ga", 0.669, 0.1689, 0.5575], ["Ga", 0.8335, 0.5001, 0.5574], ["Ga", 0.0004, 0.8337, 0.558], ["Ga", 0.0009, 0.3336, 0.5588], ["N", 0.0, 0.5, 0.5437], ["N", 0.1667, 0.8333, 0.5437], ["N", 0.0, 0.0, 0.5437], ["N", 0.1667, 0.3333, 0.5437], ["N", 0.3333, 0.6667, 0.5437], ["N", 0.3333, 0.1667, 0.5437], ["N", 0.5, 0.5, 0.5437], ["N", 0.6667, 0.8333, 0.5437], ["N", 0.5, 0.0, 0.5437], ["N", 0.6667, 0.3333, 0.5437], ["N", 0.8333, 0.6667, 0.5437], ["N", 0.8333, 0.1667, 0.5437], ["Ga", 0.0, 0.5, 0.5009], ["Ga", 0.1667, 0.8333, 0.5009], ["Ga", 0.0, 0.0, 0.5009], ["Ga", 0.1667, 0.3333, 0.5009], ["Ga", 0.3333, 0.6667, 0.5009], ["Ga", 0.3333, 0.1667, 0.5009], ["Ga", 0.5, 0.5, 0.5009], ["Ga", 0.6667, 0.8333, 0.5009], ["Ga", 0.5, 0.0, 0.5009], ["Ga", 0.6667, 0.3333, 0.5009], ["Ga", 0.8333, 0.6667, 0.5009], ["Ga", 0.8333, 0.1667, 0.5009], ["N", 0.1667, 0.6667, 0.4868], ["N", 0.3333, 1.0, 0.4868], ["N", 0.1667, 0.1667, 0.4868], ["N", 0.3333, 0.5, 0.4868], ["N", 0.5, 0.8333, 0.4868], ["N", 0.5, 0.3333, 0.4868], ["N", 0.6667, 0.6667, 0.4868], ["N", 0.8333, 1.0, 0.4868], ["N", 0.6667, 0.1667, 0.4868], ["N", 0.8333, 0.5, 0.4868], ["N", 0.0, 0.8333, 0.4868], ["N", 1.0, 0.3333, 0.4868], ["Ga", 0.1667, 0.6667, 0.444], ["Ga", 0.3333, 1.0, 0.444], ["Ga", 0.1667, 0.1667, 0.444], ["Ga", 0.3333, 0.5, 0.444], ["Ga", 0.5, 0.8333, 0.444], ["Ga", 0.5, 0.3333, 0.444], ["Ga", 0.6667, 0.6667, 0.444], ["Ga", 0.8333, 1.0, 0.444], ["Ga", 0.6667, 0.1667, 0.444], ["Ga", 0.8333, 0.5, 0.444], ["Ga", 0.0, 0.8333, 0.444], ["Ga", 1.0, 0.3333, 0.444], ["N", 0.0, 0.5, 0.4299], ["N", 0.1667, 0.8333, 0.4299], ["N", 0.0, 0.0, 0.4299], ["N", 0.1667, 0.3333, 0.4299], ["N", 0.3333, 0.6667, 0.4299], ["N", 0.3333, 0.1667, 0.4299], ["N", 0.5, 0.5, 0.4299], ["N", 0.6667, 0.8333, 0.4299], ["N", 0.5, 0.0, 0.4299], ["N", 0.6667, 0.3333, 0.4299], ["N", 0.8333, 0.6667, 0.4299], ["N", 0.8333, 0.1667, 0.4299], ["Ga", 0.0, 0.5, 0.3871], ["Ga", 0.1667, 0.8333, 0.3871], ["Ga", 0.0, 0.0, 0.3871], ["Ga", 0.1667, 0.3333, 0.3871], ["Ga", 0.3333, 0.6667, 0.3871], ["Ga", 0.3333, 0.1667, 0.3871], ["Ga", 0.5, 0.5, 0.3871], ["Ga", 0.6667, 0.8333, 0.3871], ["Ga", 0.5, 0.0, 0.3871], ["Ga", 0.6667, 0.3333, 0.3871], ["Ga", 0.8333, 0.6667, 0.3871], ["Ga", 0.8333, 0.1667, 0.3871], ["N", 0.1667, 0.6667, 0.3731], ["N", 0.3333, 1.0, 0.3731], ["N", 0.1667, 0.1667, 0.3731], ["N", 0.3333, 0.5, 0.3731], ["N", 0.5, 0.8333, 0.3731], ["N", 0.5, 0.3333, 0.3731], ["N", 0.6667, 0.6667, 0.3731], ["N", 0.8333, 1.0, 0.3731], ["N", 0.6667, 0.1667, 0.3731], ["N", 0.8333, 0.5, 0.3731], ["N", 0.0, 0.8333, 0.3731], ["N", 1.0, 0.3333, 0.3731], ["H", 0.3333, 1.0, 0.3507], ["H", 0.1667, 0.1667, 0.3507], ["H", 0.3333, 0.5, 0.3507], ["H", 0.5, 0.8333, 0.3507], ["H", 0.6667, 0.6667, 0.3507], ["H", 0.6667, 0.1667, 0.3507], ["H", 0.8333, 0.5, 0.3507], ["H", 0.0, 0.8333, 0.3507], ["H", 1.0, 0.3333, 0.3507], ["Ga", 0.0031, 0.5024, 0.9998], ["Ga", 0.1618, 0.8288, 0.0022], ["Ga", 0.003, 0.0004, 0.9993], ["Ga", 0.1613, 0.3321, 0.0011], ["Ga", 0.3368, 0.6622, 0.0014], ["Ga", 0.3315, 0.1603, 1.0], ["Ga", 0.4964, 0.4959, 0.0019], ["Ga", 0.6673, 0.8274, 0.9978], ["Ga", 0.4924, 0.9886, 0.0001], ["Ga", 0.663, 0.3356, 0.0007], ["Ga", 0.8362, 0.6719, 0.0032], ["Ga", 0.8281, 0.1761, 0.9974], ["N", 0.1702, 0.6646, 0.0147], ["N", 0.3308, 0.9959, 0.0145], ["N", 0.1698, 0.1689, 0.0139], ["N", 0.3303, 0.4956, 0.0153], ["N", 0.5043, 0.8309, 0.0141], ["N", 0.4939, 0.3279, 0.0148], ["N", 0.6635, 0.6631, 0.0152], ["N", 0.8329, 0.0043, 0.0106], ["N", 0.6573, 0.1624, 0.0129], ["N", 0.8353, 0.5011, 0.0137], ["N", 0.0032, 0.8388, 0.0166], ["N", 0.9946, 0.3334, 0.0148], ["Ga", 0.167, 0.6659, 0.0571], ["Ga", 0.3333, 0.9999, 0.057], ["Ga", 0.1675, 0.1671, 0.0566], ["Ga", 0.3327, 0.4993, 0.0574], ["Ga", 0.5013, 0.8333, 0.0567], ["Ga", 0.4987, 0.3323, 0.0572], ["Ga", 0.666, 0.6667, 0.0572], ["Ga", 0.8332, 0.001, 0.0551], ["Ga", 0.6656, 0.1657, 0.0562], ["Ga", 0.8341, 0.5001, 0.0568], ["Ga", 0.0009, 0.835, 0.058], ["Ga", 0.9989, 0.3332, 0.0569], ["N", 0.0, 0.5, 0.0709], ["N", 0.1667, 0.8333, 0.0709], ["N", 0.0, 0.0, 0.0709], ["N", 0.1667, 0.3333, 0.0709], ["N", 0.3333, 0.6667, 0.0709], ["N", 0.3333, 0.1667, 0.0709], ["N", 0.5, 0.5, 0.0709], ["N", 0.6667, 0.8333, 0.0709], ["N", 0.5, 0.0, 0.0709], ["N", 0.6667, 0.3333, 0.0709], ["N", 0.8333, 0.6667, 0.0709], ["N", 0.8333, 0.1667, 0.0709], ["Ga", 0.0, 0.5, 0.1138], ["Ga", 0.1667, 0.8333, 0.1138], ["Ga", 0.0, 0.0, 0.1138], ["Ga", 0.1667, 0.3333, 0.1138], ["Ga", 0.3333, 0.6667, 0.1138], ["Ga", 0.3333, 0.1667, 0.1138], ["Ga", 0.5, 0.5, 0.1138], ["Ga", 0.6667, 0.8333, 0.1138], ["Ga", 0.5, 0.0, 0.1138], ["Ga", 0.6667, 0.3333, 0.1138], ["Ga", 0.8333, 0.6667, 0.1138], ["Ga", 0.8333, 0.1667, 0.1138], ["N", 0.1667, 0.6667, 0.1278], ["N", 0.3333, 1.0, 0.1278], ["N", 0.1667, 0.1667, 0.1278], ["N", 0.3333, 0.5, 0.1278], ["N", 0.5, 0.8333, 0.1278], ["N", 0.5, 0.3333, 0.1278], ["N", 0.6667, 0.6667, 0.1278], ["N", 0.8333, 1.0, 0.1278], ["N", 0.6667, 0.1667, 0.1278], ["N", 0.8333, 0.5, 0.1278], ["N", 0.0, 0.8333, 0.1278], ["N", 1.0, 0.3333, 0.1278], ["Ga", 0.1667, 0.6667, 0.1707], ["Ga", 0.3333, 1.0, 0.1707], ["Ga", 0.1667, 0.1667, 0.1707], ["Ga", 0.3333, 0.5, 0.1707], ["Ga", 0.5, 0.8333, 0.1707], ["Ga", 0.5, 0.3333, 0.1707], ["Ga", 0.6667, 0.6667, 0.1707], ["Ga", 0.8333, 1.0, 0.1707], ["Ga", 0.6667, 0.1667, 0.1707], ["Ga", 0.8333, 0.5, 0.1707], ["Ga", 0.0, 0.8333, 0.1707], ["Ga", 1.0, 0.3333, 0.1707], ["N", 0.0, 0.5, 0.1847], ["N", 0.1667, 0.8333, 0.1847], ["N", 0.0, 0.0, 0.1847], ["N", 0.1667, 0.3333, 0.1847], ["N", 0.3333, 0.6667, 0.1847], ["N", 0.3333, 0.1667, 0.1847], ["N", 0.5, 0.5, 0.1847], ["N", 0.6667, 0.8333, 0.1847], ["N", 0.5, 0.0, 0.1847], ["N", 0.6667, 0.3333, 0.1847], ["N", 0.8333, 0.6667, 0.1847], ["N", 0.8333, 0.1667, 0.1847], ["Ga", 0.0, 0.5, 0.2276], ["Ga", 0.1667, 0.8333, 0.2276], ["Ga", 0.0, 0.0, 0.2276], ["Ga", 0.1667, 0.3333, 0.2276], ["Ga", 0.3333, 0.6667, 0.2276], ["Ga", 0.3333, 0.1667, 0.2276], ["Ga", 0.5, 0.5, 0.2276], ["Ga", 0.6667, 0.8333, 0.2276], ["Ga", 0.5, 0.0, 0.2276], ["Ga", 0.6667, 0.3333, 0.2276], ["Ga", 0.8333, 0.6667, 0.2276], ["Ga", 0.8333, 0.1667, 0.2276], ["N", 0.1667, 0.6667, 0.2416], ["N", 0.3333, 1.0, 0.2416], ["N", 0.1667, 0.1667, 0.2416], ["N", 0.3333, 0.5, 0.2416], ["N", 0.5, 0.8333, 0.2416], ["N", 0.5, 0.3333, 0.2416], ["N", 0.6667, 0.6667, 0.2416], ["N", 0.8333, 1.0, 0.2416], ["N", 0.6667, 0.1667, 0.2416], ["N", 0.8333, 0.5, 0.2416], ["N", 0.0, 0.8333, 0.2416], ["N", 1.0, 0.3333, 0.2416], ["H", 0.3333, 1.0, 0.264], ["H", 0.1667, 0.1667, 0.264], ["H", 0.3333, 0.5, 0.264], ["H", 0.5, 0.8333, 0.264], ["H", 0.6667, 0.6667, 0.264], ["H", 0.6667, 0.1667, 0.264], ["H", 0.8333, 0.5, 0.264], ["H", 0.0, 0.8333, 0.264], ["H", 1.0, 0.3333, 0.264], ["Si", 0.5663, 0.763, 0.817], ["Be", 0.5695, 0.4318, 0.9443], ["O", 0.2877, 0.1204, 0.653], ["Be", 0.1581, 0.3226, 0.6843], ["O", 0.7483, 0.7323, 0.7042], ["O", 0.0471, 0.5404, 0.7073], ["O", 0.0524, 0.037, 0.961], ["O", 0.224, 0.6142, 0.8111], ["Si", 0.8253, 0.8888, 0.7203], ["O", 0.7394, 0.8777, 0.7501], ["Si", 0.094, 0.6741, 0.9404], ["Be", 0.3711, 0.7913, 0.9468], ["Be", 0.849, 0.1678, 0.6862], ["O", 0.0296, 0.5219, 0.9577], ["O", 0.7979, 0.5237, 0.7021], ["O", 0.085, 0.1259, 0.8349], ["O", 0.2025, 0.8681, 0.8247], ["O", 0.727, 0.1748, 0.7018], ["O", 0.9587, 0.8666, 0.8624], ["O", 0.4519, 0.0272, 0.8473], ["Be", 0.9868, 0.3509, 0.9488], ["Be", 0.2314, 0.2531, 0.7589], ["Be", 0.5919, 0.2824, 0.9008], ["Be", 0.0708, 0.2403, 0.8021], ["O", 0.8238, 0.9786, 0.8336], ["O", 0.6344, 0.3483, 0.9616], ["O", 0.7601, 0.3918, 0.9136], ["O", 0.134, 0.9657, 0.9115], ["Be", 0.1466, 0.7731, 0.7527], ["Be", 0.9562, 0.6036, 0.7147], ["O", 0.3003, 0.7548, 0.8615], ["Si", 0.7944, 0.4926, 0.6666], ["Be", 0.603, 0.0428, 0.9074], ["O", 0.2149, 0.8166, 0.6517], ["Si", 0.3413, 0.0248, 0.8236], ["O", 0.9564, 0.2853, 0.8035], ["Be", 0.6001, 0.1661, 0.8484], ["Be", 0.0573, 0.7982, 0.8037], ["Be", 0.6933, 0.5768, 0.7147], ["Si", 0.7715, 0.7496, 0.9426], ["O", 0.9764, 0.6531, 0.9166], ["O", 0.7992, 0.5756, 0.8741], ["Si", 0.4142, 0.5208, 0.7282], ["Si", 0.9168, 0.1927, 0.8914], ["O", 0.6676, 0.7935, 0.958], ["O", 0.4503, 0.5967, 0.821], ["O", 0.8593, 0.4285, 0.8377], ["Be", 0.2417, 0.8995, 0.6804], ["Si", 0.2482, 0.2466, 0.8384], ["Be", 0.2319, 0.732, 0.832], ["Si", 0.8127, 0.5563, 0.9095], ["Si", 0.9108, 0.3458, 0.775], ["Be", 0.8456, 0.7694, 0.805], ["O", 0.564, 0.1511, 0.9229], ["O", 0.446, 0.9448, 0.9598], ["O", 0.173, 0.2009, 0.6972], ["O", 0.5243, 0.5669, 0.6562], ["Be", 0.4554, 0.8894, 0.8608], ["O", 0.5511, 0.4461, 0.7885], ["O", 0.2304, 0.356, 0.8167], ["Be", 0.3626, 0.5293, 0.6663], ["Be", 0.1559, 0.6162, 0.781], ["O", 0.8376, 0.0039, 0.6977], ["O", 0.4164, 0.0556, 0.7919], ["O", 0.3251, 0.1616, 0.8291], ["O", 0.3349, 0.851, 0.6957], ["O", 0.6985, 0.581, 0.9285], ["O", 0.0899, 0.1623, 0.7744], ["O", 0.0104, 0.0255, 0.654], ["O", 0.798, 0.6331, 0.6529], ["O", 0.3496, 0.2126, 0.7578], ["Be", 0.8403, 0.9853, 0.6634], ["O", 0.6637, 0.3539, 0.6544], ["Be", 0.3928, 0.5464, 0.9472], ["O", 0.2435, 0.7253, 0.9229], ["O", 0.1427, 0.7989, 0.9631], ["O", 0.3162, 0.4926, 0.7002], ["O", 0.2176, 0.2231, 0.9234], ["O", 0.7975, 0.2066, 0.7565], ["Be", 0.7146, 0.2881, 0.9426], ["O", 0.812, 0.1066, 0.6529], ["O", 0.731, 0.8351, 0.6512], ["O", 0.0145, 0.2998, 0.9174], ["Be", 0.469, 0.3842, 0.7615], ["O", 0.9799, 0.9448, 0.7355], ["O", 0.324, 0.1068, 0.9567], ["O", 0.9579, 0.2756, 0.8615], ["O", 0.6881, 0.7197, 0.8104], ["O", 0.1454, 0.9517, 0.6921], ["O", 0.7157, 0.1519, 0.8345], ["Si", 0.1753, 0.0675, 0.9387], ["O", 0.0286, 0.7425, 0.7293], ["Be", 0.1354, 0.5531, 0.7339], ["O", 0.2342, 0.3801, 0.6529], ["O", 0.492, 0.3469, 0.9127], ["Si", 0.5769, 0.8323, 0.753], ["Be", 0.3232, 0.7837, 0.894], ["Be", 0.2991, 0.7559, 0.6689], ["Be", 0.8666, 0.5157, 0.8112], ["Be", 0.874, 0.2883, 0.8355], ["O", 0.2455, 0.7014, 0.7458], ["O", 0.0057, 0.303, 0.6858], ["O", 0.3362, 0.6562, 0.6546], ["O", 0.0687, 0.46, 0.7613], ["O", 0.3718, 0.6643, 0.9613], ["O", 0.5451, 0.4872, 0.7275], ["O", 0.4779, 0.9046, 0.8962], ["O", 0.545, 0.1728, 0.7417], ["Be", 0.9848, 0.9179, 0.8992], ["Be", 0.8894, 0.7078, 0.8543], ["O", 0.9381, 0.4869, 0.6565], ["O", 0.828, 0.2585, 0.9606], ["O", 0.1291, 0.3527, 0.9629], ["Si", 0.9526, 0.0075, 0.8531], ["O", 0.8973, 0.674, 0.8212], ["Si", 0.3966, 0.0951, 0.7588], ["Be", 0.0008, 0.4343, 0.6832], ["Si", 0.3498, 0.3448, 0.904], ["O", 0.5696, 0.8668, 0.8422], ["O", 0.2811, 0.9441, 0.7444], ["O", 0.5391, 0.8243, 0.7872], ["O", 0.5557, 0.9546, 0.7382], ["O", 0.0886, 0.7106, 0.7826], ["Be", 0.0103, 0.001, 0.7694], ["Be", 0.7573, 0.4214, 0.86], ["Be", 0.7107, 0.0153, 0.8376], ["O", 0.8447, 0.4421, 0.7821], ["O", 0.4751, 0.4804, 0.9617], ["Be", 0.342, 0.8472, 0.729], ["O", 0.4835, 0.6857, 0.7368], ["Be", 0.4396, 0.069, 0.9447], ["O", 0.3255, 0.4161, 0.7548], ["Be", 0.0686, 0.8888, 0.721], ["Be", 0.6841, 0.6903, 0.6651], ["Si", 0.6655, 0.1345, 0.7336], ["O", 0.8687, 0.7327, 0.9662], ["Be", 0.2887, 0.5199, 0.8167], ["O", 0.3114, 0.3201, 0.8696], ["Be", 0.5614, 0.5566, 0.8064], ["Si", 0.1569, 0.0875, 0.6742], ["O", 0.9813, 0.8858, 0.792], ["O", 0.6175, 0.2885, 0.867], ["Be", 0.1589, 0.3301, 0.9312], ["O", 0.7542, 0.1045, 0.8992], ["O", 0.8466, 0.8313, 0.9141], ["O", 0.3249, 0.4684, 0.9173], ["O", 0.9689, 0.0717, 0.8863]]}, "definitions": "The barrier for holes is the channel's valence edge less the insulator's, and that for electrons is the insulator's conduction edge less the channel's. By our own rule, the glass's valence edge passes over one filled level for every 20 anions, which in oxides usually puts it 0.2 to 0.7 eV under the highest, and with nitrogen can put it further. Its conduction edge passes over up to as many empty levels that are spread over fewer than ten atoms.", "run_times": ["r²SCAN and HSE06 on the channel's crystal (4 atoms): 11 s on 16 vCPUs (Intel Xeon).", "melt, quench and vibrations of the glass with PET-MAD, 6 runs (138 atoms): 3,272 to 3,628 s each on 4 vCPUs (AMD EPYC).", "r²SCAN relaxation of the glass in the DFT code, 6 runs (138 atoms): 117 to 315 s each on 16 vCPUs (AMD EPYC).", "levels of the glass in the DFT code, once with HSE06 and twice with dielectric-dependent PBE0, 6 runs (138 atoms): 166 to 280 s each on 16 vCPUs (AMD EPYC, Intel Xeon).", "melt and quench of the insulator on the channel with PET-MAD, 10 runs (315 atoms): 1,705 to 2,707 s each on 16 vCPUs (AMD EPYC).", "r²SCAN relaxation of the stack in the DFT code, 10 runs (405 atoms): 248 to 1,138 s each on 16 vCPUs (AMD EPYC, Intel Xeon)."]}